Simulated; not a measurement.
{"fragment": "CO", "formula": "CO", "covered_by": "I*, 5 in the cell, or 4.9 a nm²", "face": "IrAl(110)", "about": "Part of a network of reactions for the thermal atomic layer deposition of IrAl on itself. The slab was cut from the crystal at rev-vdW-DF2's lattice (a = 3.006 Å), and is 6.5 Å thick, with its lowest 50% of atoms held and Al and Ir outermost. In rev-vdW-DF2 it had the lowest surface energy, by only 1 to 3%, of 8 endings of 5 low-index faces that aren't polar, each in its smallest cell, at chemical potentials midway between those of the film's equilibria with its two neighbouring solids. In rev-vdW-DF2's tests of this slab with Cl, CO and an adatom, a finer k-mesh than the energies' moved an energy of adsorption by up to 0.04 eV (2.2%), a wider cell (where the site was the same) by 0.02 eV (1.0%), and more held layers by 0.08 eV (4.1%), where the percentages are of those energies' mean size.", "method": "Plane-wave PAW DFT in our DFT code. rev-vdW-DF2 made the structures and vibrations, from starts that learned potentials proposed, and r²SCAN+rVV10, optB88-vdW and RPBE are single points on those structures. optB88-vdW is close kin to rev-vdW-DF2, so their agreement shows little. RPBE has no dispersion, so it binds large fragments too weakly, to the slab and to each other. A star marks what is adsorbed. Energies are electronic, with no zero-point energy unless they say so. PET-MAD ran with D3 dispersion. The slab is Al32Ir32, with its lowest 32 atoms held, in a cell of 1.02 nm² by 22.5 Å, with a dipole correction. Its k-mesh is 2×2 shifted for structures and 3×3 for energies, which are extrapolated from a Gaussian smearing of 0.2 eV. Each energy had a search for lower electronic states. rev-vdW-DF2's also tested for a magnet, and the other methods have spin only where it found one. In a bond or a structure the slab's atoms are marked (s) and the layer's (l), and z is from the slab's highest atom under the layer alone. Atoms count as bonded within 1.22 times the sum of their covalent radii plus 0.1 Å, and hollows of different stacking aren't told apart. Wavenumbers are with the slab held still, so by the reduced mass the stretch of a bond to one of its atoms is too low, by up to about half where that atom is much the lighter. The layer is held still too, so the stretch of a heavy atom's bond to one of its light atoms can be several times too low. The layer's copies are spectators, and whatever the equation names is added to them. Every structure has that same count, which stay whole on the slab but are arranged anew, and its energy is taken against the layer alone, as its own search arranged it, which needn't be the lowest way. What is added can squeeze the spectators into the rest of a small cell, which can cost more than on a wide face at this coverage. Only a metal atom that is added, bare or in a complex, may bond to spectators, and not if one of its ligands is their like. Any other bond to one counts as another species, and so as another step. Whether such a layer would form, or last at a process's temperature, isn't tested here.", "the_layer_alone_in_rev-vdW-DF2": {"copies_by_their_bonds": {"I to 1 Al and 2 Ir": 3, "I to 1 Al and 1 Ir": 2}}, "known_errors": ["Against 9 binding energies of H, O and small molecules on Ru, Rh and Ir, derived from measurements, the mean absolute error was 0.33 eV (29% of the mean size) in rev-vdW-DF2, 0.49 (43%) in r²SCAN+rVV10, 0.33 (29%) in optB88-vdW and 0.29 (25%) in RPBE. In rev-vdW-DF2, all of them were too strong. RPBE's error is mostly that of NH₃ and two alkanes, which it binds too weakly or not at all. In rev-vdW-DF2, 7 differences between them of over 0.2 eV (0.61 on average) were 25% off, and 100% had the right sign. So rev-vdW-DF2 missed our pass mark (0.2 eV and 25%, with differences under 50% off and 85% right in sign). Trends between faces are barely tested. No measured case had a halogen, a precursor or a large ligand, or was on Mo or a compound.", "That check is of clean faces. Among spectators only two values were checked, water's binding among O on Ru and CO's barrier to burning among O on Rh (with 0.44 of a layer, against the measured 0.5), and the mean absolute error was 0.18 eV (20% of the mean size) in rev-vdW-DF2, 0.33 (37%) in r²SCAN+rVV10, 0.18 (21%) in optB88-vdW and 0.27 (30%) in RPBE. These are too few for a pass.", "A lower arrangement may exist. A fragment that is no step's reactant has seldom had such a start.", "Of 161 random states and tops on covered faces, a search twice as long from another seed found one lower by over 0.1 eV for 29 (18%), by 1.12 eV at most, and only a higher one for 25. It found one for 1 of the 2 that had none.", "In 14 random cases with no spin in the narrower cells, VASP's r²SCAN+rVV10 gave the saddles' heights over their two ends within 0.008 eV of this program's on average (1.0% of their mean size), and 0.04 eV at worst."], "search": "The learned potential PET-MAD relaxed 72 starts, and then 32 changes to the lowest. Some were set aside, as it left the surface (2 starts). Another learned potential relaxed the lowest again. DFT relaxed 3 of the proposed structures.", "reaction": "CO(g) → CO*", "its_energy_eV": {"covered": {"rev-vdW-DF2": -1.91, "r²SCAN+rVV10": -2.09, "optB88-vdW": -1.88, "RPBE": -1.43, "range": "0.66 eV, 36% of their mean size (0.21 eV without RPBE)", "signs": "agree"}, "clean": {"rev-vdW-DF2": -2.19, "r²SCAN+rVV10": -2.42, "optB88-vdW": -2.11, "RPBE": -1.85}}, "rise_from_the_clean_face_eV": {"rev-vdW-DF2": 0.28, "r²SCAN+rVV10": 0.33, "optB88-vdW": 0.23, "RPBE": 0.42, "range": "0.19 eV, 60% of their mean size (0.10 eV without RPBE)", "signs": "agree"}, "in_rev-vdW-DF2": {"bonded": "C to 1 Ir", "bonded_on_the_clean_face": "C to 1 Ir", "bonds_to_the_slab_Å": {"C1–Ir(s)": [1.87]}, "own_bonds_Å": {"C1–O2": 1.16}, "bader_charge_e": -0.2, "bader_charges_e": {"C1": 0.91, "O2": -1.11}, "work_function_eV": {"the_layer_alone": 4.8, "with_it": 5.04}, "wavenumbers_cm-1": "67 89 440 460 480 1983", "to_the_nearest_spectators_Å": ["C1–I(l) 3.67", "C1–I(l) 4.13", "C1–I(l) 4.17"], "structure_Å": "C1 0.00 0.00 1.80; O2 0.05 0.08 2.95; Ir(s) -0.02 -0.12 -0.07; I(l) -2.73 -2.38 2.36; I(l) 2.15 -3.51 2.09; I(l) 4.14 0.03 2.31"}, "run_times": ["a search for a fragment's layers with the learned potential PET-MAD (74 atoms): 1,020 s on 16 vCPUs (AMD EPYC).", "anneals by molecular dynamics, and relaxations with a learned potential, and not DFT (69 atoms): 111 s on one shared H100.", "relaxations with a learned potential, and not DFT, 2 runs (69 to 71 atoms): 1 s each on one shared H100.", "rev-vdW-DF2 relaxation of a slab in our DFT code, 7 runs (69 to 71 atoms): 40 to 62 s each on 16 vCPUs (AMD EPYC).", "rev-vdW-DF2 single point on a slab in our DFT code, with a search for lower electronic states, 3 runs (69 to 71 atoms): 21 to 219 s each on 16 vCPUs (AMD EPYC).", "a search for a fragment's poses with the learned potential PET-MAD (66 atoms): 96 s on 16 vCPUs (AMD EPYC).", "a search for a fragment's poses among spectators with the learned potential PET-MAD (71 atoms): 167 s on 16 vCPUs (Intel Xeon).", "r²SCAN+rVV10 single point on a slab in our DFT code, with a search for lower electronic states, 2 runs (69 to 71 atoms): 111 to 167 s each on 16 vCPUs (AMD EPYC).", "optB88-vdW single point on a slab in our DFT code, with a search for lower electronic states, 2 runs (69 to 71 atoms): 47 to 75 s each on 16 vCPUs (AMD EPYC, Intel Xeon).", "RPBE single point on a slab in our DFT code, with a search for lower electronic states, 2 runs (69 to 71 atoms): 38 to 39 s each on 16 vCPUs (AMD EPYC, Intel Xeon).", "rev-vdW-DF2 force constants of an adsorbate by finite differences in our DFT code (71 atoms): 140 s on 16 vCPUs (AMD EPYC)."]}